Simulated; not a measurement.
{"film": "phosphosilicate glass with one P to eight Si", "guest": "Sb", "charge": "0", "method": "Plane-wave PAW DFT in our DFT code, at Γ, in fixed periodic cells with one added atom of the guest. Many starts were proposed by a learned potential, and r²SCAN found every structure here, with a cutoff of 330 eV, coarse grids and a held total spin. Energies are single points at those structures, with a free spin and the program's search for lower electronic states, in r²SCAN, r²SCAN+rVV10 and PBEsol at 570 eV, and in HSE06 and DD-PBE0 at 510 eV. (The cutoffs are smooth, and the program's warnings quote their upper ends, 10% higher.) Another method may prefer another site, spin or path than r²SCAN's. DD-PBE0 is PBE0 with 1/ε∞ of exact exchange, here 0.46. A full shell with a wide gap was tested for a magnetic state only in r²SCAN. There is no spin–orbit coupling, and no thermal or zero-point term. A cell's highest filled and lowest empty Kohn–Sham levels are given where they lie at the guest, shifted for its images, which can put them outside the gap.", "cells": "The film is modelled by 5 periodic cells, with no surface, which were chosen from 12 for a low energy and a wide gap. Each was built from chosen groups, with no dangling bond, by Wooten, Winer and Weaire's bond switching on our own rough springs, at a chosen 2.2 g/cm³, so its chemistry is assumed, and a deposited film has more defects. The learned potential PET-MAD-S 1.6 then relaxed each, with or without a brief anneal, and kept whichever of 50 or more local disturbances lowered it, and r²SCAN+rVV10 relaxed it to zero stress. This record uses 3 of them.", "check_against_measurements": "This film and charge haven't been checked. In the method's main check, which it missed, singly charged ions' barriers in SiO₂ and As₂Se₃ were about a quarter too low. Six looser comparisons were from 56% too low to 31% too high, and four disputed or doubtful measurements were missed by factors of 2 to 9.", "known_errors": "Cells' barriers scatter by a median 21% of their mean. A missed chain leaves a barrier too high, and a missed site too low. Searched twice as hard from another seed, 11 barriers under 2.8 eV moved by a mean of 7% (37% at worst). Higher ones are usually too high: 11 moved by a mean of 12% (39% at worst), mostly downwards. The RPA, at r²SCAN's structures, differed from 113 full shells' barriers by a mean of 4%, and VASP's r²SCAN from 14 barriers by 1%. In cells four times as large, 9 barriers at charge +1 moved by a mean of 1.4%, and 3 other saddles weren't found again. Real films have rarer and deeper traps, and other defects, than a few small cells do.", "film_alone": {"atoms_in_a_cell": {"Si": 32, "P": 4, "O": 74}, "density_g_per_cm3": 2.31, "r²SCAN_permittivity_at_Γ_as_a_median_of_three_cells": {"static": 4.0, "optical": 2.19}, "gap_at_Γ_eV": {"r²SCAN": 6.0, "r²SCAN+rVV10": 5.88, "PBEsol": 5.3, "HSE06": 7.1, "DD-PBE0": 10.04}}, "definitions": "A cell's barrier is the highest top on the lowest chain of hops found that takes the guest from its lowest site to a site at least 10 Å away, and counts from the lowest site. The search, in r²SCAN, pulled the guest from the low sites in many directions, ran elastic bands between some of them, converged the saddles that mattered, and relaxed to both sides of each. The other methods were run only at the first site and r²SCAN's one or two highest tops, so they can miss their own highest. It's that atom's own barrier, with no field and no other defect. The charge is the whole cell's, and the barrier has no correction for its images. The film's strain energy is that of its atoms as they stand, with the guest taken away, over the untouched film. Its lasting change compares the last site with the first, each emptied and relaxed. Two of the film's atoms count as bonded up to 0.33 Å over their covalent radii's sum, unless both are Si, Ge, B or P and they share two or more N, O or C neighbours. A bond is listed as broken or made only if their distance also changes by over 0.5 Å, and a metal's contacts with metals, Si or Ge aren't listed.", "this_charge's_mean_energy_over_the_stablest_at_mid-gap_eV": {"r²SCAN": 0.0, "HSE06": 0.3}, "mean_barrier_eV": {"r²SCAN": 2.05, "r²SCAN+rVV10": 2.05, "PBEsol": 1.8, "HSE06": 2.04, "DD-PBE0": 2.16}, "methods_spread_percent_of_r²SCAN's": 18, "methods_agree_on_the_cells'_order": true, "rates": {"about": "log₁₀ of the rate a second of such a move, from each method's mean barrier, with an assumed prefactor of 10¹³ a second, no field, and the film and the charge unchanged. An error of 0.2 eV is 1.5 powers of ten at 400 °C.", "100 °C": {"r²SCAN": -14.7, "r²SCAN+rVV10": -14.7, "PBEsol": -11.3, "HSE06": -14.6, "DD-PBE0": -16.2, "r²SCAN's_slowest_and_fastest_cells": [-16.6, -12.0]}, "400 °C": {"r²SCAN": -2.3, "r²SCAN+rVV10": -2.3, "PBEsol": -0.5, "HSE06": -2.3, "DD-PBE0": -3.2, "r²SCAN's_slowest_and_fastest_cells": [-3.4, -0.9]}}, "by_cell": {"cell 1": {"search": "8 paths that a learned potential proposed, 316 pulls (26 of them drawing together atoms of the film that had lost a bond) and 10 bands met 117 sites and 32 converged saddles, in 10,329 force calls, of which the last 3,623 gained little or nothing.", "barrier_eV": {"r²SCAN": 1.85, "r²SCAN+rVV10": 1.86, "PBEsol": 1.7, "HSE06": 1.9, "DD-PBE0": 2.03}, "r²SCAN": {"lowest_site": {"film's_bonds_changed": {"broken": {"P–O": 1}}, "neighbours_Å": "O 2.00, O 2.04, O 2.63", "guest's_Bader_charge_e": 1.42, "cell's_moment_μB": 1.0, "guest's_Hirshfeld_moment_μB": 0.73, "highest_filled_level": {"over_the_film's_valence_edge_eV": 2.4, "share_on_the_guest": 0.64}, "lowest_empty_level": {"over_the_film's_valence_edge_eV": 4.16, "share_on_the_guest": 0.64}, "film's_strain_energy_eV": 6.09, "atoms_within_3.6_Å_of_the_guest_xyz": "O 1.45 0.30 -1.36; O -1.03 1.13 -1.36; O 2.00 -1.38 1.01; O -0.59 2.93 0.87; O -2.99 -0.44 0.91; P 2.54 -0.59 -1.95; P -1.57 0.73 -2.79; O -1.94 -0.82 -2.57; O -0.52 -2.89 -1.78; O 2.03 -2.08 -1.94; O -2.06 1.49 2.50; P 3.37 -0.89 0.77"}, "highest_top": {"distance_from_the_lowest_site_Å": 3.8, "film's_bonds_changed_since_then": {"made": {"P–O": 1}}, "neighbours_Å": "O 2.14, P 2.55, O 2.60", "guest's_Bader_charge_e": 0.94, "cell's_moment_μB": 1.0, "guest's_Hirshfeld_moment_μB": 0.66, "highest_filled_level": {"over_the_film's_valence_edge_eV": 2.65, "share_on_the_guest": 0.56}, "lowest_empty_level": {"over_the_film's_valence_edge_eV": 4.16, "share_on_the_guest": 0.55}, "film's_strain_energy_eV": 4.51, "atoms_within_3.6_Å_of_the_guest_xyz": "O 1.19 -1.77 0.13; P -1.80 -1.52 0.98; O -1.30 -2.05 -0.96; P 0.84 -2.66 1.29; O -1.69 2.14 1.47; O -0.58 -2.42 1.85; O -2.63 1.51 -0.81; Si -1.30 -1.54 -2.45; O 0.84 2.78 -1.44; O -2.59 -0.63 1.86; O 0.20 -1.19 -3.03; O 0.62 1.86 2.81; O 2.86 0.69 2.00; O -2.25 -0.26 -2.78"}, "hops": [{"top_eV": 0.62, "neighbours_at_the_top_Å": "O 1.99, O 2.00", "next_site_eV": 0.38, "neighbours_there_Å": "O 2.00, O 2.03", "guest_moves_Å": 3.1, "film's_largest_move_Å": 0.9}, {"top_eV": 1.12, "neighbours_at_the_top_Å": "O 1.95, O 1.99", "next_site_eV": 0.68, "neighbours_there_Å": "O 1.96, O 2.06", "guest_moves_Å": 0.8, "film's_largest_move_Å": 2.8, "lesser_sites_passed": 2}, {"top_eV": 1.85, "neighbours_at_the_top_Å": "O 2.14, P 2.55, O 2.60", "next_site_eV": 1.0, "neighbours_there_Å": "O 2.27", "guest_moves_Å": 1.2, "film's_largest_move_Å": 2.8, "lesser_sites_passed": 1}, {"top_eV": 1.36, "neighbours_at_the_top_Å": "O 2.16", "next_site_eV": 1.17, "neighbours_there_Å": "O 2.24, O 2.65", "guest_moves_Å": 2.4, "film's_largest_move_Å": 0.4}, {"top_eV": 1.82, "neighbours_at_the_top_Å": "O 2.30, Si 2.78", "next_site_eV": 0.17, "neighbours_there_Å": "none (the nearest is O at 3.04)", "guest_moves_Å": 5.3, "film's_largest_move_Å": 0.4, "lesser_sites_passed": 2}], "film's_bonds_changed_at_the_end": {"made": {"P–O": 1}}, "lasting_change_in_the_film_eV": 0.0}}, "cell 2": {"search": "184 pulls and 4 bands met 20 sites and 11 converged saddles, in 5,291 force calls, of which the last 3,849 gained little or nothing.", "barrier_eV": {"r²SCAN": 2.1, "r²SCAN+rVV10": 2.08, "PBEsol": 1.77, "HSE06": 2.08, "DD-PBE0": 2.08}, "r²SCAN": {"lowest_site": {"film's_bonds_changed": "none", "neighbours_Å": "none (the nearest is O at 3.29)", "guest's_Bader_charge_e": 0.11, "cell's_moment_μB": 3.0, "guest's_Hirshfeld_moment_μB": 2.55, "highest_filled_level": {"over_the_film's_valence_edge_eV": 2.57, "share_on_the_guest": 0.78}, "lowest_empty_level": {"over_the_film's_valence_edge_eV": 4.81, "share_on_the_guest": 0.76}, "film's_strain_energy_eV": 0.02, "atoms_within_3.6_Å_of_the_guest_xyz": "O -3.02 1.31 0.12; O 3.14 0.00 -1.36; O 2.35 1.31 2.14"}, "highest_top": {"distance_from_the_lowest_site_Å": 10.5, "film's_bonds_changed_since_then": {"broken": {"Si–O": 1}, "made": {"Si–O": 1}}, "neighbours_Å": "none (the nearest is O at 2.69)", "guest's_Bader_charge_e": 0.15, "cell's_moment_μB": 3.0, "guest's_Hirshfeld_moment_μB": 2.28, "highest_filled_level": {"over_the_film's_valence_edge_eV": 3.56, "share_on_the_guest": 0.61}, "lowest_empty_level": {"over_the_film's_valence_edge_eV": 4.88, "share_on_the_guest": 0.73}, "film's_strain_energy_eV": 1.02, "atoms_within_3.6_Å_of_the_guest_xyz": "O 1.43 -2.19 0.62; O -0.87 2.54 -0.93; O -0.37 0.49 -2.94; O -1.97 -1.16 2.08; Si -0.60 2.05 -2.47; O -2.13 1.50 1.99; Si 2.50 -2.33 -0.58; O -0.16 3.06 1.73; O 3.31 -0.92 -0.84; Si -2.94 0.12 1.98; Si 1.25 -2.55 2.19"}, "hops": [{"top_eV": 0.68, "neighbours_at_the_top_Å": "none (the nearest is O at 2.88)", "next_site_eV": 0.36, "neighbours_there_Å": "none (the nearest is O at 3.21)", "guest_moves_Å": 4.8, "film's_largest_move_Å": 0.3}, {"top_eV": 1.75, "neighbours_at_the_top_Å": "none (the nearest is O at 2.79)", "next_site_eV": 0.26, "neighbours_there_Å": "none (the nearest is O at 3.20)", "guest_moves_Å": 7.2, "film's_largest_move_Å": 0.2}, {"top_eV": 1.34, "neighbours_at_the_top_Å": "none (the nearest is O at 3.03)", "next_site_eV": 0.45, "neighbours_there_Å": "none (the nearest is O at 3.12)", "guest_moves_Å": 1.6, "film's_largest_move_Å": 1.9}, {"top_eV": 2.1, "neighbours_at_the_top_Å": "none (the nearest is O at 2.69)", "next_site_eV": 0.04, "neighbours_there_Å": "none (the nearest is O at 3.32)", "guest_moves_Å": 7.0, "film's_largest_move_Å": 0.3}], "film's_bonds_changed_at_the_end": {"broken": {"Si–O": 1}, "made": {"Si–O": 1}}, "lasting_change_in_the_film_eV": 0.06}}, "cell 3": {"search": "3 paths that a learned potential proposed, 251 pulls (29 of them drawing together atoms of the film that had lost a bond) and 11 bands met 100 sites and 30 converged saddles, in 10,059 force calls, of which the last 3,719 gained little or nothing.", "barrier_eV": {"r²SCAN": 2.19, "r²SCAN+rVV10": 2.2, "PBEsol": 1.93, "HSE06": 2.14, "DD-PBE0": 2.35}, "r²SCAN": {"lowest_site": {"film's_bonds_changed": {"broken": {"P–O": 1}}, "neighbours_Å": "O 1.96, O 2.07, O 2.59", "guest's_Bader_charge_e": 1.42, "cell's_moment_μB": 1.0, "guest's_Hirshfeld_moment_μB": 0.73, "highest_filled_level": {"over_the_film's_valence_edge_eV": 3.03, "share_on_the_guest": 0.65}, "lowest_empty_level": {"over_the_film's_valence_edge_eV": 4.8, "share_on_the_guest": 0.64}, "film's_strain_energy_eV": 6.42, "atoms_within_3.6_Å_of_the_guest_xyz": "O 0.17 0.66 -1.84; O 1.15 1.64 0.51; O -1.39 -1.67 -1.41; O -0.24 0.14 2.86; O 2.87 0.33 -0.65; Si 0.52 -0.24 -3.09; P 2.67 1.79 0.13; O -1.93 1.93 1.75; O 1.23 -1.65 -2.65; Si -0.96 1.59 2.97"}, "highest_top": {"distance_from_the_lowest_site_Å": 4.8, "film's_bonds_changed_since_then": {"made": {"P–O": 1}}, "neighbours_Å": "O 2.24, O 2.60, Si 2.63", "guest's_Bader_charge_e": 0.4, "cell's_moment_μB": 1.0, "guest's_Hirshfeld_moment_μB": 0.78, "highest_filled_level": {"over_the_film's_valence_edge_eV": 2.39, "share_on_the_guest": 0.46}, "lowest_empty_level": {"over_the_film's_valence_edge_eV": 4.0, "share_on_the_guest": 0.68}, "film's_strain_energy_eV": 2.81, "atoms_within_3.6_Å_of_the_guest_xyz": "O 1.18 -1.64 0.97; O -1.24 1.68 -1.55; Si -1.42 -1.68 -1.44; O -2.67 -0.48 -1.13; O 1.11 2.70 -0.64; O -0.36 -2.91 -0.78; O 2.15 0.48 2.25; Si 0.47 -3.11 0.53; Si -0.41 2.99 -1.03; Si -2.75 1.10 -1.19; Si 2.33 -1.10 2.03; O -0.93 -1.27 -2.98"}, "hops": [{"top_eV": 1.42, "neighbours_at_the_top_Å": "O 1.96, O 2.17, O 2.21", "next_site_eV": 0.8, "neighbours_there_Å": "O 1.93, O 1.97, O 2.00", "guest_moves_Å": 2.8, "film's_largest_move_Å": 1.0, "lesser_sites_passed": 1}, {"top_eV": 1.83, "neighbours_at_the_top_Å": "O 1.95, O 2.03", "next_site_eV": 0.99, "neighbours_there_Å": "O 1.94, O 2.00, P 2.61", "guest_moves_Å": 0.2, "film's_largest_move_Å": 1.8}, {"top_eV": 2.11, "neighbours_at_the_top_Å": "O 1.99, O 2.08", "next_site_eV": -0.01, "neighbours_there_Å": "O 2.02, P 2.50", "guest_moves_Å": 1.2, "film's_largest_move_Å": 2.6, "lesser_sites_passed": 2}, {"top_eV": 1.88, "neighbours_at_the_top_Å": "O 2.23, P 2.36", "next_site_eV": 1.06, "neighbours_there_Å": "O 2.16", "guest_moves_Å": 1.1, "film's_largest_move_Å": 2.4}, {"top_eV": 2.19, "neighbours_at_the_top_Å": "O 2.24, O 2.60, Si 2.63", "next_site_eV": 0.12, "neighbours_there_Å": "none (the nearest is O at 3.19)", "guest_moves_Å": 6.1, "film's_largest_move_Å": 0.6, "lesser_sites_passed": 3}, {"top_eV": 1.73, "neighbours_at_the_top_Å": "Si 2.88", "next_site_eV": 0.81, "neighbours_there_Å": "O 2.03, Si 2.53, O 2.64", "guest_moves_Å": 4.2, "film's_largest_move_Å": 1.1}], "film's_bonds_changed_at_the_end": {"broken": {"Si–O": 1}, "made": {"P–O": 1}}, "lasting_change_in_the_film_eV": 0.0}}}, "doubts": ["Some of these results are doubtful; see the notes after them."], "notes_on_the_results": {"doubts": ["In the single step over the highest top in cell 1, one of the film's atoms moves 2.7 Å, and the guest only 0.5 Å. That may be what frees the guest, or a lower chain may avoid it.", "In cell 2 a clearly lower chain goes 9.5 Å, so the barrier depends much on the distance that is asked."]}, "run_times": ["further relaxations at one charge, in r²SCAN at the searches' cutoff, in our DFT code, 3 runs (111 atoms): 114 to 170 s each on one H100.", "a stretch of the search for hops, in r²SCAN at the searches' cutoff, in our DFT code, 5 runs (111 atoms): 632 to 1,388 s each on one H100.", "searches for saddles and their ends with a learned potential, and not DFT, 4 runs (111 atoms): 373 to 519 s each on one shared H100.", "saddles from proposed paths, in r²SCAN at the searches' cutoff, in our DFT code, 2 runs (111 atoms): 163 to 252 s each on one H100.", "a stretch of the search for hops, in r²SCAN at the searches' cutoff, in our DFT code (111 atoms): 7,486 s on 16 vCPUs (Intel Xeon).", "single points in r²SCAN, with the search for lower states, in our DFT code, 10 runs (110 to 111 atoms): 84 to 2,068 s each on 8 vCPUs (AMD EPYC, AMD EPYC 9755, Intel Xeon).", "single points in r²SCAN, then r²SCAN+rVV10, then PBEsol, with the search for lower states, in our DFT code, 8 runs (111 atoms): 185 to 1,150 s each on 8 vCPUs (AMD EPYC 9755, Intel Xeon).", "single points in HSE06, then DD-PBE0, with the search for lower states, in our DFT code, 6 runs (111 atoms): 24 to 39 s each on one H100.", "relaxations of the film with the guest taken out, in r²SCAN at the searches' cutoff, in our DFT code, 3 runs (110 atoms): 92 to 485 s each on 4 vCPUs (AMD EPYC, AMD EPYC 9755, Intel Xeon).", "single points in HSE06, then DD-PBE0, with the search for lower states, in our DFT code, 2 runs (111 atoms): 400 to 737 s each on 16 vCPUs (AMD EPYC, Intel Xeon)."]}